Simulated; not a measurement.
{"formula": "K6CoSe4", "space_group": "P6_3mc", "property": "magnetic ground state among collinear orders", "method": {"name": "r²SCAN+rVV10", "program": "dft", "known_error": "On insulators without a U in our tests, it told rightly whether a magnet has a net moment or is an antiferromagnet in 124 of 135, missed measured ordered moments by 0.4 μB on average, and gave an order to 9 of 22 that really have none. Its competing phases and elements may have used one too. Put on one zero, their energies agreed within 0.13 meV per atom in nine of ten, but about one magnetic run in fifty ended in another state."}, "notes": ["The moments are spins alone, and a site's is that within a sphere whose radius is about 0.4 of its atom's shortest bond.", "A label such as Se1 counts that element's sites, in the structure's order.", "Without a U, the gap in r²SCAN+rVV10 of a compound with moments on an open d shell can be several times too narrow."], "caution": "Some of these results are doubtful; see the notes after them.", "values": {"magnetic_order": "antiferromagnetic", "kind_of_order_is_decided_in_this_method": true, "net_moment_μB_per_formula_unit": 0.0, "site_moments_μB": {"Co": [2.42, -2.42], "Se1": [0.05, -0.05], "Se2": [0.04, -0.04]}, "list_of_orders": [{"order": "the ground state's order (spins opposed in all of the Co–Co pairs at 7.02 Å)", "energy_meV_per_magnetic_atom": -2.5}, {"order": "spins opposed in 2/3 of the Co–Co pairs at 7.02 Å", "energy_meV_per_magnetic_atom": -2.3}, {"order": "spins opposed in half of the Co–Co pairs at 7.02 Å", "energy_meV_per_magnetic_atom": -1.8}, {"order": "spins opposed in 1/3 of the Co–Co pairs at 7.02 Å", "energy_meV_per_magnetic_atom": -1.6}, {"order": "parallel spins", "energy_meV_per_magnetic_atom": 0}]}, "structure": {"cell": {"a": 10.106, "c": 7.803}, "sites": [["K", "6c", 0.147, 0.853, 0], ["K", "6c", 0.4736, 0.5264, 0.3174], ["Co", "2b", "1/3", "2/3", 0.7021], ["Se", "2b", "1/3", "2/3", 0.0201], ["Se", "6c", 0.198, 0.802, 0.6028]], "relaxed_in": "r²SCAN+rVV10", "starting_structure": "a calculated one from the Materials Project"}, "ground_state": {"method": "r²SCAN+rVV10", "program": "dft", "energy_above_hull_meV_per_atom": 0}, "notes_on_the_results": {"notes": ["By their coarse meshes of k-points, the list's energies can be several meV off.", "Spins are opposed in all of the Co–Co pairs at 7.02 Å and in none at 7.80 Å. The spins form alternating (001) layers, 3.9 Å apart. With its spins parallel, the net moment is 3.00 μB per formula unit, which counts the spin outside the spheres too.", "This is the lowest state found from six collinear starts. The list's distances and energies, per Co, are from rougher runs with fewer k-points, on the structure relaxed from parallel spins. With the full k-points, and relaxed only where that promised a gain, this state lies 2.5 meV per Co below parallel spins. Relaxing this order promised next to no gain, so its structure is the one to which the parallel start relaxed. The list leaves out the state without moments, which lies at +2196."]}}